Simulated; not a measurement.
{"material": "amorphous SiO₂/largely crystalline HfO₂ with an oxide layer of 75% Be and 25% Tb", "family": "dipole layers between amorphous silica and largely crystalline hafnia", "design": {"dopant": "Be", "codopant": "Tb", "share": 25}, "added_cations_1e14_per_cm2": {"Be": 5.44, "Tb": 1.81}, "method": "Learned potentials made this structure. NEP89 quenched the two films, and PET-MAD relaxed them, and then, with every mass set to 25 u, melted the middle of the stack at 5000 K, held it at 3200 K for 4.5 ps, cooled it to 1400 K in 9 ps and then to 100 K, and relaxed it. r²SCAN in our DFT code at 500 eV (PAW, Γ point, dipole correction) then relaxed it for up to 12 steps, towards 0.12 eV/Å. Atoms tagged 0 stayed where the potentials put them, and those tagged 2 moved as one body. The undoped stacks' and crystalline oxides' values were calculated beforehand in our DFT code, with the same PAW files. A threshold shift is the vacuum step of a blank, which is the same stack with a layer of HfO₂, less this stack's. The learned potential is poor for open 4f shells, so it melted Y in place of Tb, and only the DFT relaxation tells the two apart. There Tb is trivalent, with its 4f electrons held in the core, so their levels are left out of the gap.", "check_against_measurements": "This method missed its check: for six elements, differences between mean shifts were 0.32 V off, where 0.25 was allowed and predicting no change gives 0.44. That supports a large change's direction, and not its size. The other quantities are unchecked. No measured shift was compared for Be. No measured shift was compared for Tb.", "limits": "There is no silicon channel, gate metal or fixed charge, and the layer was put at the interface by hand. The potentials have no explicit long-range electrostatics. PET-MAD's energies favour large dipoles more than r²SCAN's do, so it probably exaggerates differences between layers. The slab's free faces can set its gap. The melt's height is fixed by an assumed volume for each oxide, which the added thickness mostly repeats.", "note": "This is one small glass. Its step scatters from glass to glass by 0.6 to 1.2 V, depending on the layer, so only the mean of many is a prediction. A state's shares are as our DFT code divides it among the atoms, and another division would give other shares.", "caution": "Some of these results are doubtful; see the notes after them.", "zero_of_the_shifts": "The blank only adds HfO₂ to HfO₂, which should shift nothing, yet its vacuum step lies 0.26 ± 0.05 V from that of the stack with no layer, for an unknown cause. So the zero of these shifts is unsure by about that much, and those from the blank were mostly more negative than the measured ones. This layer's mean shift is negative from the blank and positive from the stack with no layer, so the calculation doesn't show which way it moves a threshold.", "threshold_shift_of_all_cells_V": {"mean": -0.131, "standard_error": 0.073, "cells": 128, "mean_from_the_stack_with_no_layer": 0.133}, "r2SCAN": {"vacuum_step_hafnia_less_silica_eV": -0.828, "slab_gap_eV": 4.315, "highest_filled_state_shares": {"O": 0.92, "Si": 0.0, "Hf": 0.05, "Be": 0.03, "Tb": 0.0}, "lowest_empty_state_shares": {"O": 0.46, "Si": 0.02, "Hf": 0.26, "Be": 0.11, "Tb": 0.15}, "threshold_shift_V": -0.743, "largest_force_left_eV_per_angstrom": 0.101, "dopants": {"Be": {"effective_coordination_number": 3.25, "oxygen_bond_angstrom": 1.582, "share_of_its_oxygens_on_Si": 0.22, "share_of_its_oxygens_on_Hf": 0.89}, "Tb": {"effective_coordination_number": 4.78, "oxygen_bond_angstrom": 2.255, "share_of_its_oxygens_on_Si": 0.62, "share_of_its_oxygens_on_Hf": 0.38}}, "Si_O_Si_bridges": 44, "oxygens_on_one_Si": 8, "O_O_bonds": 0}, "structure_from_the_learned_potentials": {"cell_angstrom": [10.5, 10.5, 28.0], "elements": "O Si Si O O Si Si O O Si O O O O O O Si Si O O O O O Si O O O O O Si O O Si Si Si O O O O O Si O Si O O Si O Si O O O O O O Si Si Si O Si O Si O O O O O Si Si Si O O O O O O O Hf O O Hf Hf O Hf O Hf O O Hf O O O Hf O O Hf O Hf O O Hf O O O O Hf O O O Hf Hf O O O Hf O Hf O Hf O O O Hf O Hf O Hf O O O Hf O O Hf O O Hf O Hf O O O Hf O O Be O O Be O O O O O Be O Be Be O Tb Be Tb", "tags": "01110110100100100000110011110000010110001101001101000110001101001101100012212112121121211212222111121122221221122221211121122112121112212211212211111111111111111", "positions_angstrom": [[3.617, 1.126, 7.382], [10.102, 0.312, 11.874], [7.367, 0.552, 11.443], [7.629, 0.818, 9.875], [2.63, 7.328, 5.555], [7.154, 5.817, 11.745], [3.364, 1.635, 11.495], [6.095, 4.151, 5.792], [7.913, 6.448, 13.046], [1.507, 3.139, 6.178], [9.418, 0.23, 6.009], [1.867, 8.172, 10.0], [2.141, 4.634, 5.939], [0.182, 6.115, 6.001], [6.19, 2.998, 10.135], [10.441, 2.784, 5.845], [6.279, 2.517, 5.982], [1.749, 6.162, 6.331], [7.219, 9.412, 6.86], [8.988, 1.961, 7.932], [3.558, 0.144, 12.259], [6.003, 10.27, 11.546], [2.459, 2.173, 5.281], [8.832, 9.543, 6.961], [6.387, 4.49, 12.307], [4.296, 8.499, 10.955], [10.091, 7.334, 10.924], [1.64, 7.35, 12.63], [9.32, 8.074, 6.565], [2.61, 7.685, 8.651], [4.846, 8.746, 6.322], [6.202, 2.205, 7.581], [6.778, 5.261, 6.782], [4.75, 9.484, 12.137], [9.443, 6.507, 6.937], [10.124, 1.129, 10.41], [7.208, 1.966, 12.248], [1.699, 2.822, 7.773], [9.465, 6.393, 8.568], [7.808, 2.2, 5.53], [8.593, 5.614, 14.3], [6.023, 6.665, 10.952], [3.26, 8.761, 6.098], [0.235, 4.768, 10.488], [5.09, 1.649, 5.266], [9.194, 1.832, 6.307], [3.081, 1.593, 9.905], [0.979, 8.048, 11.361], [9.324, 9.931, 8.46], [8.271, 5.424, 10.67], [3.969, 6.852, 8.964], [2.619, 8.9, 7.576], [6.53, 4.688, 8.282], [0.702, 9.612, 11.895], [6.099, 3.032, 11.728], [3.077, 2.262, 8.409], [6.088, 8.315, 7.228], [6.265, 6.781, 6.738], [9.718, 5.95, 10.117], [2.07, 2.089, 12.274], [3.602, 1.123, 5.751], [4.593, 2.533, 12.03], [8.343, 5.433, 6.438], [1.749, 6.509, 7.939], [8.358, 7.998, 17.6], [9.865, 4.694, 13.85], [5.746, 3.326, 8.659], [9.064, 0.879, 9.148], [5.11, 7.531, 9.947], [5.972, 8.356, 8.861], [3.092, 10.142, 5.248], [4.138, 3.494, 8.509], [3.501, 7.641, 16.992], [0.215, 7.89, 20.728], [0.263, 9.642, 22.683], [4.147, 9.671, 18.349], [1.629, 9.64, 21.208], [4.354, 6.118, 14.594], [1.677, 5.95, 15.142], [6.878, 2.633, 21.227], [2.195, 6.086, 17.422], [5.467, 0.888, 20.738], [7.686, 6.014, 17.22], [4.069, 2.608, 18.784], [9.47, 4.384, 22.319], [2.172, 4.713, 13.07], [8.322, 9.638, 22.748], [10.077, 4.244, 18.623], [8.34, 4.092, 17.543], [7.989, 4.383, 20.94], [7.353, 4.977, 15.09], [6.878, 6.134, 21.226], [3.065, 9.638, 22.743], [8.324, 6.137, 22.748], [1.629, 2.639, 21.206], [1.394, 0.763, 16.986], [5.13, 7.798, 18.529], [2.802, 2.308, 15.07], [7.189, 1.182, 17.402], [6.881, 9.635, 21.222], [1.008, 7.892, 17.191], [0.554, 4.698, 16.93], [5.508, 2.633, 22.699], [5.462, 4.383, 20.74], [1.628, 6.14, 21.208], [2.744, 7.89, 20.924], [1.218, 6.105, 19.119], [7.993, 7.885, 20.935], [9.468, 7.886, 22.318], [5.073, 4.394, 18.708], [5.988, 7.621, 16.648], [5.464, 7.879, 20.74], [8.323, 2.633, 22.752], [9.47, 0.887, 22.317], [5.509, 6.132, 22.699], [2.437, 9.426, 17.28], [0.213, 4.389, 20.727], [5.589, 0.944, 18.448], [4.368, 1.299, 16.718], [9.317, 6.349, 15.585], [0.265, 2.639, 22.684], [2.683, 2.417, 17.365], [6.585, 2.78, 19.136], [4.211, 4.387, 22.321], [5.508, 9.636, 22.689], [3.309, 4.448, 14.685], [3.903, 6.063, 18.781], [2.746, 0.888, 20.922], [6.595, 9.531, 19.016], [4.211, 7.886, 22.321], [6.512, 6.189, 19.022], [5.087, 8.835, 13.538], [0.102, 0.834, 18.686], [2.742, 4.392, 20.924], [0.264, 6.137, 22.685], [4.57, 7.929, 15.236], [0.217, 0.893, 20.726], [4.213, 0.886, 22.319], [1.391, 9.656, 19.1], [1.348, 2.656, 18.937], [7.995, 0.886, 20.932], [10.14, 7.864, 18.663], [3.066, 2.639, 22.735], [3.066, 6.14, 22.74], [0.182, 5.461, 15.566], [10.424, 1.27, 13.127], [9.29, 2.303, 18.74], [4.388, 2.089, 15.417], [8.604, 10.205, 12.036], [9.206, 6.062, 18.747], [5.091, 3.321, 14.855], [2.968, 9.495, 15.265], [3.174, 4.317, 16.813], [6.13, 4.234, 15.545], [9.313, 9.837, 18.727], [7.924, 9.355, 18.198], [1.722, 6.166, 13.537], [5.913, 4.718, 16.982], [0.447, 3.595, 12.254], [7.829, 2.547, 18.055], [1.931, 0.554, 13.99]]}, "structure_after_r2SCAN": {"cell_angstrom": [10.5, 10.5, 28.0], "elements": "O Si Si O O Si Si O O Si O O O O O O Si Si O O O O O Si O O O O O Si O O Si Si Si O O O O O Si O Si O O Si O Si O O O O O O Si Si Si O Si O Si O O O O O Si Si Si O O O O O O O Hf O O Hf Hf O Hf O Hf O O Hf O O O Hf O O Hf O Hf O O Hf O O O O Hf O O O Hf Hf O O O Hf O Hf O Hf O O O Hf O Hf O Hf O O O Hf O O Hf O O Hf O Hf O O O Hf O O Be O O Be O O O O O Be O Be Be O Tb Be Tb", "tags": "01110110100100100000110011110000010110001101001101000110001101001101100012212112121121211212222111121122221221122221211121122112121112212211212211111111111111111", "positions_angstrom": [[3.617, 1.126, 7.382], [9.912, 0.282, 11.809], [7.214, 0.531, 11.359], [7.517, 0.792, 9.794], [2.63, 7.328, 5.555], [7.102, 5.77, 11.675], [3.214, 1.641, 11.462], [6.095, 4.151, 5.792], [7.804, 6.467, 12.962], [1.507, 3.139, 6.178], [9.418, 0.23, 6.009], [1.822, 8.182, 9.974], [2.141, 4.634, 5.939], [0.182, 6.115, 6.001], [6.158, 2.978, 10.131], [10.441, 2.784, 5.845], [6.279, 2.517, 5.982], [1.749, 6.162, 6.331], [7.219, 9.412, 6.86], [8.988, 1.961, 7.932], [3.38, 0.149, 12.203], [5.811, 10.323, 11.439], [2.459, 2.173, 5.281], [8.832, 9.543, 6.961], [6.319, 4.462, 12.258], [4.242, 8.45, 10.965], [10.058, 7.276, 10.92], [1.582, 7.454, 12.624], [9.32, 8.074, 6.565], [2.61, 7.685, 8.651], [4.846, 8.746, 6.322], [6.202, 2.205, 7.581], [6.778, 5.261, 6.782], [4.598, 9.527, 12.101], [9.443, 6.507, 6.937], [9.98, 1.17, 10.402], [7.084, 1.92, 12.219], [1.699, 2.822, 7.773], [9.465, 6.393, 8.568], [7.808, 2.2, 5.53], [8.288, 5.575, 14.253], [6.012, 6.622, 10.862], [3.26, 8.761, 6.098], [0.213, 4.714, 10.388], [5.09, 1.649, 5.266], [9.194, 1.832, 6.307], [3.019, 1.557, 9.867], [0.911, 8.071, 11.32], [9.324, 9.931, 8.46], [8.27, 5.336, 10.669], [3.969, 6.852, 8.964], [2.619, 8.9, 7.576], [6.53, 4.688, 8.282], [0.548, 9.628, 11.81], [5.98, 3.002, 11.714], [3.077, 2.262, 8.409], [6.088, 8.315, 7.228], [6.265, 6.781, 6.738], [9.7, 5.904, 10.092], [1.886, 2.108, 12.175], [3.602, 1.123, 5.751], [4.452, 2.547, 11.972], [8.343, 5.433, 6.438], [1.749, 6.509, 7.939], [7.842, 8.004, 17.344], [9.556, 4.585, 13.882], [5.746, 3.326, 8.659], [8.978, 0.872, 9.124], [5.091, 7.538, 9.937], [5.972, 8.356, 8.861], [3.092, 10.142, 5.248], [4.138, 3.494, 8.509], [3.0, 7.656, 16.811], [-0.425, 7.896, 20.488], [-0.376, 9.647, 22.443], [3.574, 9.685, 18.186], [0.99, 9.645, 20.968], [3.938, 6.178, 14.346], [1.282, 5.913, 15.036], [6.239, 2.638, 20.986], [1.702, 6.105, 17.235], [4.828, 0.893, 20.498], [7.162, 6.034, 17.039], [3.449, 2.616, 18.585], [8.83, 4.389, 22.078], [1.831, 4.767, 12.951], [7.683, 9.643, 22.508], [9.522, 4.206, 18.378], [7.81, 4.071, 17.293], [7.35, 4.388, 20.7], [6.927, 5.043, 14.904], [6.239, 6.139, 20.986], [2.426, 9.643, 22.502], [7.684, 6.142, 22.508], [0.99, 2.644, 20.965], [0.871, 0.775, 16.727], [4.566, 7.807, 18.34], [2.35, 2.431, 14.917], [6.573, 1.227, 17.145], [6.242, 9.64, 20.982], [0.508, 7.904, 16.961], [0.194, 4.451, 16.732], [4.869, 2.638, 22.459], [4.823, 4.388, 20.5], [0.989, 6.145, 20.968], [2.105, 7.896, 20.684], [0.626, 6.114, 18.869], [7.353, 7.89, 20.695], [8.829, 7.891, 22.078], [4.484, 4.397, 18.447], [5.484, 7.626, 16.483], [4.824, 7.884, 20.499], [7.683, 2.638, 22.512], [8.831, 0.892, 22.077], [4.87, 6.137, 22.459], [1.909, 9.442, 17.081], [-0.427, 4.394, 20.486], [4.997, 0.957, 18.222], [3.779, 1.3, 16.537], [8.99, 6.25, 15.553], [-0.374, 2.644, 22.444], [2.066, 2.507, 17.164], [5.986, 2.81, 18.886], [3.572, 4.392, 22.08], [4.868, 9.641, 22.449], [2.962, 4.488, 14.564], [3.334, 6.086, 18.616], [2.107, 0.893, 20.682], [6.029, 9.523, 18.771], [3.572, 7.892, 22.08], [5.945, 6.197, 18.812], [4.923, 8.944, 13.53], [-0.49, 0.828, 18.438], [2.103, 4.397, 20.684], [-0.375, 6.142, 22.444], [4.119, 7.958, 15.067], [-0.422, 0.898, 20.486], [3.573, 0.891, 22.079], [0.796, 9.659, 18.855], [0.739, 2.632, 18.74], [7.356, 0.891, 20.692], [9.607, 7.859, 18.406], [2.426, 2.644, 22.495], [2.426, 6.146, 22.499], [-0.198, 5.251, 15.367], [10.168, 1.254, 13.057], [8.69, 2.279, 18.512], [3.929, 2.142, 15.297], [8.43, 10.134, 11.924], [8.667, 6.046, 18.513], [4.715, 3.309, 14.713], [2.559, 9.467, 15.087], [2.815, 4.371, 16.696], [5.75, 4.229, 15.386], [8.734, 9.836, 18.497], [7.364, 9.32, 17.985], [1.471, 6.224, 13.463], [5.411, 4.782, 16.76], [0.195, 3.544, 12.176], [7.24, 2.555, 17.819], [1.62, 0.582, 13.912]]}, "notes_on_the_results": {"known_limit": "Where our DFT code holds a lanthanide's 4f shell in the core, it uses pslibrary's PAW files with an added f projector. That projector was set by agreement with VASP, so a repeat in VASP isn't wholly independent. "}, "run_times": ["melt and quench of 2 cells with the learned potential PET-MAD, 64 runs (161 atoms): 2,638 to 6,477 s each on 4 vCPUs (AMD EPYC, Intel Xeon).", "r²SCAN relaxation in our DFT code, 128 runs (161 atoms): 132 to 972 s each on 16 vCPUs (AMD EPYC, Intel Xeon).", "HSE06 single point in our DFT code, 4 runs (161 atoms): 801 to 875 s each on 16 vCPUs (AMD EPYC, Intel Xeon)."]}